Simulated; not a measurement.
{"formula": "CaCo2Zn9", "space_group": "I4_1/amd", "property": "relaxed structure and formation energy", "method": {"name": "r²SCAN", "program": "dft", "known_error": "On magnetic metals in our tests, it missed measured formation enthalpies by 0.08 eV per atom and volumes by 2% on average. Its competing phases and elements may have used any of our builds. Put on one zero, their energies agreed within 0.13 meV per atom in nine of ten, but about one magnetic run in fifty ended in another state."}, "notes": ["A learned potential took the relaxation's first steps, and DFT finished it. No distortion of lower symmetry was looked for, except any that an order of spins or orbitals brings, so the crystal may be unstable against one.", "The hull is built from a list of measured and predicted phases of these elements, in the same method. Most of those were relaxed by a learned potential and then loosely by DFT, which in a few left the potential's cell as it was.", "In our tests the cohesive energies of 22 transition metals missed by 0.4 eV per atom on average, and a compound carries its elements' errors in proportion.", "The states at the Fermi level are averaged over about 0.1 eV.", "A label such as Zn1 counts that element's sites, in the structure's order.", "Our list of phases has no other structure of this formula, so none was compared.", "r²SCAN puts the magnetic metals Cr, Fe and Co too low in energy beside many of their compounds, so one that has been made can seem unstable, most of all where that element is among its competing phases. In our tests, the formation energies of CoSb, Co₂P, Zr₂Co, HfCo₂, FeGe, FeSi and Cr₃Si lay about 0.1 to 0.2 eV per atom above measured ones, but those of Pt's alloys with Cr or Fe (CrPt₃, FePt, FePt₃ and Fe₃Pt) lay about as far below.", "r²SCAN can give a metal moments that are too large, or that the real one lacks, and can choose the wrong order."], "values": {"formation_energy_eV_per_atom": -0.126, "energy_above_hull_meV_per_atom": 53, "cohesive_energy_eV_per_atom": 2.19, "band_gap_eV": 0.0, "states_at_fermi_level_per_eV_per_atom": 0.42, "unenhanced_sommerfeld_coefficient_mJ_per_K2_per_mol_of_atoms": 0.98, "density_g_per_cm3": 6.92, "volume_Å3_per_atom": 14.93, "magnetic_order": "antiferromagnetic", "kind_of_order_is_decided_in_this_method": true, "net_moment_μB_per_formula_unit": 0.0, "dimensions_of_bonding": 3, "is_polar": false, "nearest_neighbours_Å": {"Co–Zn": 2.47, "Ca–Zn": 3.26}, "neighbours": {"Ca": "18 Zn (8 at 3.26, 8 at 3.31 and 2 at 3.35 Å) and 4 Co at 3.61 Å", "Co": "10 Zn (4 at 2.47, 4 at 2.54 and 2 at 2.72 Å) and 2 Ca at 3.61 Å", "Zn1": "4 Co at 2.72 Å, 8 Zn at 2.77 Å and 2 Ca at 3.35 Å", "Zn2": "2 Co at 2.47 and 2.54 Å, 8 Zn at 2.52 to 2.77 Å and 2 Ca at 3.26 and 3.31 Å"}, "lowest_mixture_of_other_formulas": [{"formula": "Ca4Zn51", "space_group": "R-3", "share_of_atoms": 0.591, "formation_energy_eV_per_atom": -0.196, "structure_is_from": "the Materials Project"}, {"formula": "CaZn5", "space_group": "P6/mmm", "share_of_atoms": 0.242, "formation_energy_eV_per_atom": -0.263, "structure_is_from": "the Materials Project"}, {"formula": "Co", "share_of_atoms": 0.167}], "energy_above_that_mixture_meV_per_atom": 53}, "structure": {"origin_choice": 2, "cell": {"a": 10.337, "c": 6.705}, "sites": [["Ca", "4a", 0, 0.75, 0.125], ["Co", "8d", 0, 0, 0.5], ["Zn", "4b", 0, 0.25, 0.375], ["Zn", "32i", 0.1219, 0.0435, 0.19]], "relaxed_in": "r²SCAN", "before_relaxation": {"source": "a calculated one from the Alexandria database", "space_group": "I4_1/amd", "origin_choice": 2, "cell": {"a": 10.389, "c": 6.825}, "sites": [["Ca", "4a", 0, 0.75, 0.125], ["Co", "8d", 0, 0, 0.5], ["Zn", "4b", 0, 0.25, 0.375], ["Zn", "32i", 0.1217, 0.0454, 0.1902]]}}, "notes_on_the_results": {"notes": ["The formation energy is relative to fcc Ca, ferromagnetic fcc Co (lower in r²SCAN than its usual form) and hcp Zn.", "The relaxed crystal is itself among the listed phases, one from Alexandria."]}, "run_times": {"relaxation_and_ground_state": ["The learned potential PET-OMat, first guess at the structure, which DFT may not use (24 atoms): 7 s on 4 vCPUs (AMD EPYC).", "r²SCAN single point, 2 runs (24 atoms): 18 s (32 k-points, spin-polarised) and 44 s (96 k-points, light settings) on 4 vCPUs.", "r²SCAN single point, 13 runs (spin-polarised): from 13 s (24 atoms, 96 k-points, light settings) to 79 s (48 atoms, 108 k-points, light settings) on 16 vCPUs, summing to 9.8 min.", "r²SCAN relaxation, 2 runs (24 atoms, 108 k-points, spin-polarised, 5 steps): 27 to 33 s each on 16 vCPUs.", "r²SCAN single point with band energies (24 atoms, 256 k-points, bands at 133 k-points, spin-polarised): 2.2 min on 16 vCPUs (Intel Xeon).", "Together these used 3.5 vCPU-hours."]}}